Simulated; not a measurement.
{"formula": "C8H8I2NO2Rh", "space_group": "P-1", "property": "electric field gradients and quadrupole couplings", "method": {"name": "r²SCAN+rVV10", "program": "dft", "known_error": "In our tests on 74 crystals, 83 quadrupole couplings of various elements lay typically 10% from the measured ones, and within 25% four times in five, though small ones can be far off."}, "notes": ["The gradients are for atoms at rest. Vzz is the tensor's principal value of largest size. A coupling is the size of eQVzz/h, for the isotope's tabulated quadrupole moment Q (Stone, IAEA, INDC(NDS)-0833, 2021). A site's number counts its element's sites in the structure's order.", "Spin–orbit coupling is left out, which can move the gradients at and beside I. In our tests it moved some heavy elements' by next to nothing, and Bi's in Bi₂Se₃ by over half.", "Our tests had no ²H, and no ¹⁴N in a molecule. Where water or a CH₃, NH₃ or NH₄ group turns, a measured coupling is an average, and can be far smaller.", "The remaining notes are on the crystal's structure and ground state.", "In a crystal of molecules, the gap in r²SCAN+rVV10 was typically 35 to 45% narrower than by G₀W₀ in our tests."], "caution": "Some of these results are doubtful; see the notes after them.", "structure": {"cell": {"a": 6.952, "b": 7.415, "c": 12.653, "alpha": 78.27, "beta": 86.53, "gamma": 75.87}, "sites": [["N", "2i", 0.2454, 0.3615, 0.2917], ["H", "2i", 0.0419, 0.6189, 0.2398], ["H", "2i", 0.1773, 0.6062, 0.3575], ["H", "2i", 0.2204, 0.3227, 0.4581], ["H", "2i", 0.2977, 0.627, 0.2278], ["H", "2i", 0.2705, 0.3845, 0.1258], ["H", "2i", 0.3216, 0.9689, 0.4825], ["H", "2i", 0.3792, 0.0356, 0.1371], ["H", "2i", 0.4156, 0.8229, 0.3204], ["Rh", "2i", 0.2222, 0.6972, 0.7932], ["C", "2i", 0.165, 0.9388, 0.7131], ["C", "2i", 0.1864, 0.5683, 0.2785], ["C", "2i", 0.1889, 0.7738, 0.9244], ["C", "2i", 0.2569, 0.2508, 0.3907], ["C", "2i", 0.2856, 0.2859, 0.2024], ["C", "2i", 0.3145, 0.0563, 0.4025], ["C", "2i", 0.3451, 0.0921, 0.2103], ["C", "2i", 0.3624, 0.9753, 0.3117], ["O", "2i", 0.131, 0.0881, 0.6601], ["O", "2i", 0.1704, 0.8225, 0.0054], ["I", "2i", 0.2818, 0.5865, 0.6019], ["I", "2i", 0.3052, 0.3376, 0.9009]], "relaxed_in": "r²SCAN+rVV10", "starting_structure": "a measured one from the Crystallography Open Database"}, "values": {"sites": {"N": {"Vzz_1e21_V_per_m2": -2.15, "asymmetry": 0.07, "isotope": "14N", "quadrupole_coupling_size_MHz": 1.06, "highest_NQR_line_MHz": 0.815}, "H1": {"Vzz_1e21_V_per_m2": 2.63, "asymmetry": 0.09, "isotope": "2H", "quadrupole_coupling_size_MHz": 0.182, "highest_NQR_line_MHz": 0.14}, "H2": {"Vzz_1e21_V_per_m2": 2.75, "asymmetry": 0.11, "isotope": "2H", "quadrupole_coupling_size_MHz": 0.19, "highest_NQR_line_MHz": 0.148}, "H3": {"Vzz_1e21_V_per_m2": 2.77, "asymmetry": 0.1, "isotope": "2H", "quadrupole_coupling_size_MHz": 0.191, "highest_NQR_line_MHz": 0.148}, "H4": {"Vzz_1e21_V_per_m2": 2.66, "asymmetry": 0.1, "isotope": "2H", "quadrupole_coupling_size_MHz": 0.184, "highest_NQR_line_MHz": 0.142}, "H5": {"Vzz_1e21_V_per_m2": 2.72, "asymmetry": 0.09, "isotope": "2H", "quadrupole_coupling_size_MHz": 0.188, "highest_NQR_line_MHz": 0.145}, "H6": {"Vzz_1e21_V_per_m2": 2.82, "asymmetry": 0.05, "isotope": "2H", "quadrupole_coupling_size_MHz": 0.195, "highest_NQR_line_MHz": 0.149}, "H7": {"Vzz_1e21_V_per_m2": 2.83, "asymmetry": 0.05, "isotope": "2H", "quadrupole_coupling_size_MHz": 0.195, "highest_NQR_line_MHz": 0.149}, "H8": {"Vzz_1e21_V_per_m2": 2.77, "asymmetry": 0.03, "isotope": "2H", "quadrupole_coupling_size_MHz": 0.191, "highest_NQR_line_MHz": 0.145}, "Rh": {"Vzz_1e21_V_per_m2": -0.79, "asymmetry": 0.26}, "C1": {"Vzz_1e21_V_per_m2": -6.37, "asymmetry": 0.17}, "C2": {"Vzz_1e21_V_per_m2": 4.24, "asymmetry": 0.03}, "C3": {"Vzz_1e21_V_per_m2": -6.44, "asymmetry": 0.16}, "C4": {"Vzz_1e21_V_per_m2": -3.46, "asymmetry": 0.63}, "C5": {"Vzz_1e21_V_per_m2": -3.54, "asymmetry": 0.7}, "C6": {"Vzz_1e21_V_per_m2": 3.19, "asymmetry": 0.2}, "C7": {"Vzz_1e21_V_per_m2": 3.25, "asymmetry": 0.18}, "C8": {"Vzz_1e21_V_per_m2": 4.2, "asymmetry": 0.05}, "O1": {"Vzz_1e21_V_per_m2": 1.04, "asymmetry": 0.7, "isotope": "17O", "quadrupole_coupling_size_MHz": 0.646, "highest_NQR_line_MHz": 0.18}, "O2": {"Vzz_1e21_V_per_m2": 1.35, "asymmetry": 0.94, "isotope": "17O", "quadrupole_coupling_size_MHz": 0.836, "highest_NQR_line_MHz": 0.223}, "I1": {"Vzz_1e21_V_per_m2": 45.4, "asymmetry": 0.3, "Vzz_axis": "towards a neighbouring Rh", "isotope": "127I", "quadrupole_coupling_size_MHz": 755, "highest_NQR_line_MHz": 222}, "I2": {"Vzz_1e21_V_per_m2": 44.7, "asymmetry": 0.29, "Vzz_axis": "towards a neighbouring Rh", "isotope": "127I", "quadrupole_coupling_size_MHz": 744, "highest_NQR_line_MHz": 220}}}, "ground_state": {"method": "r²SCAN+rVV10", "program": "dft", "energy_above_hull_meV_per_atom": 216, "magnetic_order": "none"}, "notes_on_the_results": {"notes": ["By Löwdin's projections, I1's p orbital along the axis of Vzz holds 1.62 electrons, and the two across it 1.93 each on average; I2's p orbital along the axis of Vzz holds 1.62 electrons, and the two across it 1.93 each on average. These counts move charge from anions to cations, so they compare only between sites with like neighbours, and to about 0.03 electron. In our tests such counts followed large changes of a gradient, but not always those of about 10%.", "Where the asymmetry is near 1, Vzz's sign and axis say little."]}, "run_times": {"this_property": ["r²SCAN+rVV10 single point with electric field gradients (44 atoms, 80 k-points): 46 s on 16 vCPUs (Intel Xeon).", "r²SCAN+rVV10 single point (44 atoms, 80 k-points): 27 s on 16 vCPUs (AMD EPYC).", "Together these used 19 vCPU-minutes."]}}